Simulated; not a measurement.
{"formula": "YMgFe2O6", "space_group": "P1", "property": "electric field gradients and quadrupole couplings", "method": {"name": "r²SCAN+U (U = 2.5 eV on Fe)", "program": "dft", "known_error": "In our tests on 74 crystals, none a known magnet or with a U, 83 quadrupole couplings lay typically 10% from the measured ones, but small ones can be far off, and in four salts with nearly degenerate d orbitals Fe's Mössbauer splittings were mostly 1.6 to 3 times too large."}, "notes": ["The gradients are for atoms at rest. Vzz is the tensor's principal value of largest size. A coupling is the size of eQVzz/h, for the isotope's tabulated quadrupole moment Q (Stone, IAEA, INDC(NDS)-0833, 2021). A site's number counts its element's sites in the structure's order.", "The gradients are those of the magnetic state, whose order, uneven filling of the orbitals or slight distortion can give a site a gradient or an asymmetry that the structure's symmetry forbids. Where it makes a site's atoms differ, the largest is given. An NQR line leaves out the hyperfine field of that order, which would split it.", "The remaining notes are on the crystal's structure and ground state.", "In our tests on oxides, the gap in r²SCAN with a U missed measured ones by 0.5 eV on average, and was about as often too wide as too narrow.", "r²SCAN+U can choose the wrong magnetic order, or give one to a crystal that really has none."], "caution": "Some of these results are doubtful; see the notes after them.", "values": {"sites": {"Y1": {"Vzz_1e21_V_per_m2": -7.23, "asymmetry": 0.49}, "Y2": {"Vzz_1e21_V_per_m2": -7.03, "asymmetry": 0.43}, "Mg1": {"Vzz_1e21_V_per_m2": 1.18, "asymmetry": 0.77, "Vzz_axis": "at 68° to its shortest bond (to O)", "isotope": "25Mg", "quadrupole_coupling_size_MHz": 5.65, "highest_NQR_line_MHz": 1.55}, "Mg2": {"Vzz_1e21_V_per_m2": 1.15, "asymmetry": 0.98, "isotope": "25Mg", "quadrupole_coupling_size_MHz": 5.53, "highest_NQR_line_MHz": 1.47}, "Fe1": {"Vzz_1e21_V_per_m2": 3.93, "asymmetry": 0.76}, "Fe2": {"Vzz_1e21_V_per_m2": -4.24, "asymmetry": 0.9}, "Fe3": {"Vzz_1e21_V_per_m2": 5.65, "asymmetry": 0.75}, "Fe4": {"Vzz_1e21_V_per_m2": 3.91, "asymmetry": 0.86}, "O1": {"Vzz_1e21_V_per_m2": 9.47, "asymmetry": 0.12, "isotope": "17O", "quadrupole_coupling_size_MHz": 5.86, "highest_NQR_line_MHz": 1.75}, "O2": {"Vzz_1e21_V_per_m2": 5.16, "asymmetry": 0.05, "isotope": "17O", "quadrupole_coupling_size_MHz": 3.2, "highest_NQR_line_MHz": 0.958}, "O3": {"Vzz_1e21_V_per_m2": 7.5, "asymmetry": 0.31, "isotope": "17O", "quadrupole_coupling_size_MHz": 4.64, "highest_NQR_line_MHz": 1.37}, "O4": {"Vzz_1e21_V_per_m2": 7.87, "asymmetry": 0.11, "isotope": "17O", "quadrupole_coupling_size_MHz": 4.87, "highest_NQR_line_MHz": 1.46}, "O5": {"Vzz_1e21_V_per_m2": 3.75, "asymmetry": 0.28, "isotope": "17O", "quadrupole_coupling_size_MHz": 2.32, "highest_NQR_line_MHz": 0.685}, "O6": {"Vzz_1e21_V_per_m2": 8.68, "asymmetry": 0.21, "isotope": "17O", "quadrupole_coupling_size_MHz": 5.37, "highest_NQR_line_MHz": 1.6}, "O7": {"Vzz_1e21_V_per_m2": 9.43, "asymmetry": 0.1, "isotope": "17O", "quadrupole_coupling_size_MHz": 5.84, "highest_NQR_line_MHz": 1.75}, "O8": {"Vzz_1e21_V_per_m2": 8.12, "asymmetry": 0.53, "isotope": "17O", "quadrupole_coupling_size_MHz": 5.03, "highest_NQR_line_MHz": 1.44}, "O9": {"Vzz_1e21_V_per_m2": 5.04, "asymmetry": 0.13, "isotope": "17O", "quadrupole_coupling_size_MHz": 3.12, "highest_NQR_line_MHz": 0.932}, "O10": {"Vzz_1e21_V_per_m2": 7.74, "asymmetry": 0.22, "isotope": "17O", "quadrupole_coupling_size_MHz": 4.79, "highest_NQR_line_MHz": 1.42}, "O11": {"Vzz_1e21_V_per_m2": 4.6, "asymmetry": 0.47, "isotope": "17O", "quadrupole_coupling_size_MHz": 2.85, "highest_NQR_line_MHz": 0.821}, "O12": {"Vzz_1e21_V_per_m2": 8.45, "asymmetry": 0.26, "isotope": "17O", "quadrupole_coupling_size_MHz": 5.23, "highest_NQR_line_MHz": 1.55}}}, "structure": {"cell": {"a": 5.161, "b": 5.55, "c": 7.369, "alpha": 88.8, "beta": 89.18, "gamma": 89.66}, "sites": [["Y", "1a", 0, 0, 0], ["Y", "1a", 0.5004, 0.3354, 0.4952], ["Mg", "1a", 0.4691, 0.4755, 0.9808], ["Mg", "1a", 0.9699, 0.8554, 0.4657], ["Fe", "1a", 0.484, 0.9091, 0.2484], ["Fe", "1a", 0.4872, 0.8931, 0.7437], ["Fe", "1a", 0.9845, 0.4334, 0.2452], ["Fe", "1a", 0.9886, 0.4416, 0.7528], ["O", "1a", 0.085, 0.4747, 0.5125], ["O", "1a", 0.1619, 0.7434, 0.2073], ["O", "1a", 0.1937, 0.7209, 0.8239], ["O", "1a", 0.2724, 0.2394, 0.8069], ["O", "1a", 0.3014, 0.246, 0.1893], ["O", "1a", 0.3493, 0.9484, 0.5106], ["O", "1a", 0.5877, 0.8663, 0.9908], ["O", "1a", 0.6677, 0.5765, 0.7044], ["O", "1a", 0.6819, 0.6269, 0.3197], ["O", "1a", 0.7794, 0.066, 0.6825], ["O", "1a", 0.794, 0.116, 0.3027], ["O", "1a", 0.8547, 0.3884, 0.9913]], "relaxed_in": "r²SCAN+U (U = 2.5 eV on Fe)", "starting_structure": "a guess, made by putting other elements into a known structure and scaling its cell"}, "ground_state": {"method": "r²SCAN+U", "program": "dft", "energy_above_hull_meV_per_atom": 83, "magnetic_order": "ferrimagnetic"}, "notes_on_the_results": {"notes": ["Where the asymmetry is near 1, Vzz's sign and axis say little.", "The remaining notes are on the crystal's structure and ground state.", "The crystal's relaxation began in space group Pmn2_1 with 20 atoms in the primitive cell, and didn't keep that symmetry.", "Its opposed Fe moments are equal, as in an antiferromagnet, and it counts as ferrimagnetic only because no symmetry relates their sites.", "Against the structure on which the magnetic orders were first compared, the lowest one's relaxation strains the crystal by up to 2.5% and shifts atoms by up to 0.28 Å.", "The electrons with a U may settle in several states, and this is the lowest that a search found in this cell."]}, "run_times": {"this_property": ["r²SCAN+U single point with electric field gradients (20 atoms, 480 k-points, spin-polarised): 6.4 min on 16 vCPUs (Intel Xeon)."]}}